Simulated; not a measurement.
{"formula": "CsLiNp2Se4", "space_group": "Cmcm", "property": "magnetic ground state among collinear orders", "method": {"name": "r²SCAN+rVV10", "program": "dft", "known_error": "On compounds of Ce, Yb and the actinides in our tests, it told rightly whether a magnet has a net moment or is an antiferromagnet in 29 of 41, and gave moments to 30 of 43 that have no magnetic order."}, "notes": ["The moments are spins alone, and a site's is that within a sphere whose radius is about 0.4 of its atom's shortest bond.", "A label such as Se1 counts that element's sites, in the structure's order.", "The values with spin–orbit coupling rest on a further run, with no atom moved and the spins started along c. All the others leave it out. A small change in an actinide's spin doesn't show that the coupling matters little.", "A partly filled 5f shell has several states in r²SCAN, and a calculation can end in one that is up to 0.1 eV per atom above the lowest, with another gap and another ranking of the magnetic orders.", "The moments on neptunium are the spins alone, without the orbital moment, which opposes the spin and is usually as large or larger. The real moments on neptunium, and their order, may be quite different, or they may vanish.", "r²SCAN puts the filled 5f levels of neptunium too high and the empty ones too low, so the real gap may be much wider than r²SCAN's.", "The ground state's band edges weren't searched for again with spin–orbit coupling, so its gap with that may be too wide. The ground state's two gaps alone don't show whether spin–orbit coupling has inverted the bands.", "With spin–orbit coupling a gap in r²SCAN+rVV10 is usually too narrow, unless the bands are inverted, so it needn't be nearer the real one than the gap without."], "caution": "Some of these results are doubtful; see the notes after them.", "values": {"magnetic_order": "antiferromagnetic", "kind_of_order_is_decided_in_this_method": true, "net_moment_μB_per_formula_unit": 0.0, "site_moments_μB": {"Np": [3.73, -3.73], "Se1": [0.05, -0.05]}, "with_spin_orbit": {"sizes_of_spin_moments_μB": {"Np": 3.56}}, "without_it_on_the_same_k_points": {"sizes_of_spin_moments_μB": {"Np": 3.73}}, "list_of_orders": [{"order": "parallel spins", "energy_meV_per_magnetic_atom": 0}, {"order": "the ground state's order (spins opposed in none of the Np–Np pairs at 4.27 Å, none at 4.31 Å, all at 4.41 Å, none at 5.67 Å and none at 6.07 Å)", "energy_meV_per_magnetic_atom": 1.3}, {"order": "spins opposed in all of the Np–Np pairs at 4.27 Å, none at 4.31 Å, none at 4.41 Å, none at 5.67 Å and all at 6.07 Å", "energy_meV_per_magnetic_atom": 1.8}, {"order": "spins opposed in all of the Np–Np pairs at 4.27 Å, none at 4.31 Å, none at 4.41 Å, all at 5.67 Å and all at 6.07 Å", "energy_meV_per_magnetic_atom": 3.2}]}, "structure": {"cell": {"a": 4.315, "b": 14.597, "c": 14.881}, "sites": [["Cs", "4c", 0, 0.1062, 0.25], ["Li", "4c", 0, 0.829, 0.25], ["Np", "8f", 0, 0.3671, 0.0592], ["Se", "4a", 0, 0, 0], ["Se", "4c", 0, 0.4159, 0.25], ["Se", "8f", 0, 0.2597, 0.6063]], "relaxed_in": "r²SCAN+rVV10", "starting_structure": "a calculated one from the Alexandria database"}, "ground_state": {"method": "r²SCAN+rVV10", "program": "dft", "energy_above_hull_meV_per_atom": 0}, "notes_on_the_results": {"notes": ["By their coarse meshes of k-points, the list's energies can be several meV off.", "Spins are parallel out to 4.31 Å, and opposed in all of the Np–Np pairs at 4.41 Å and in none at 5.68 Å. The spins form (010) layers 3.4 to 3.9 Å apart, two up and two down. The pairs that Se bridges at over 140° are Np–Se–Np at 5.68 Å (152°) and 6.06 Å (180°), all parallel.", "This is the lowest state found from 14 collinear starts. The list's distances and energies, per Np, are from rougher runs with fewer k-points, on the structure relaxed from parallel spins. With the two compared states relaxed and with the full k-points, this state lies 2.2 meV per Np below parallel spins. The list leaves out further states, from +3.8 up."]}}